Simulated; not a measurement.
{"formula": "BaAlH5", "space_group": "Pna2_1", "property": "lattice thermal conductivity", "of": {"temperature_K": 300}, "method": {"name": "the phonons' Boltzmann equation with three-phonon, four-phonon and isotope scattering, and wave-like tunnelling between branches, on forces from r²SCAN", "program": "The DFT code, phono3py 4.13 and FourPhonon 1.3, with our own scripts for the force constants", "known_error": "In our test of r²SCAN near 300 K on 44 crystals that are bonded in three dimensions, it lay typically 13% above single crystals' measured values and 50% above polycrystals', and one in ten was off by a factor of 2. None of those was a metal or a magnet, or held hydrogen."}, "notes": ["The crystal is taken as perfectly ordered, and any mixing of its elements on one kind of site, as in a solid solution, would usually lower the conductivity, and greatly if their masses differ widely.", "The conductivity is a mean over directions, for the perfect lattice as it is at 0 K, whether or not that survives to this temperature.", "The force constants were fitted to the forces in 70 randomly displaced supercells, with Born charges found by perturbation theory with r²SCAN.", "The strongest bonds set the cubic forces' share, which says little of a loosely held atom.", "The carriers' medians are weighted by the heat that each mode carries, and that of the free path needn't be the product of the other two. These medians follow whichever modes still carry the heat, so more scattering can raise them.", "Branches are counted from the lowest at each wavevector.", "The phonons' mesh has 225 wavevectors, and a listed mode's share of the heat is that of all its equivalent wavevectors together. The modes nearest Γ also stand for the longer waves that the mesh misses, so their shares, and those of the lowest frequencies, depend on the mesh.", "Tunnelling between branches is in the conductivity, and is left out of the shares of the heat and of the medians.", "Hydrogen's zero-point motion is large, and its effect on the force constants is left out. In our test, r²SCAN gave LiH 1.5 times its measured conductivity, and NaH 3 times a pressed pellet's.", "Wavevectors q are in the reciprocal axes of the conventional cell.", "The remaining notes are on the crystal's structure and ground state.", "The gap in r²SCAN is typically 20 to 30% too narrow, by our tests."], "structure": {"cell": {"a": 9.171, "b": 7.039, "c": 5.084}, "sites": [["Ba", "4a", 0.1864, 0.1549, 0], ["Al", "4a", 0.0409, 0.6535, 0.0264], ["H", "4a", 0.0078, 0.5524, 0.3473], ["H", "4a", 0.0781, 0.7865, 0.7534], ["H", "4a", 0.0843, 0.8421, 0.2308], ["H", "4a", 0.1406, 0.3038, 0.5219], ["H", "4a", 0.2062, 0.5436, 0.0408]], "relaxed_in": "r²SCAN", "starting_structure": "a calculated one from the Materials Project"}, "values": {"conductivity_W_per_m_K": 2.4, "conductivity_by_axis_W_per_m_K": {"a": 2.2, "b": 2.1, "c": 2.8}, "isotopically_pure_conductivity_W_per_m_K": 2.4, "conductivity_in_100_nm_grains_W_per_m_K": 1.8, "conductivity_by_axis_within_one_100_nm_grain_W_per_m_K": {"a": 1.7, "b": 1.6, "c": 2.1}, "frequency_below_which_heat_is_carried_in_100_nm_grains_cm-1": {"50%": 51, "90%": 205}, "percent_of_heat_by_the_lowest_three_branches_in_100_nm_grains": 62, "lattice_thermal_diffusivity_mm2_per_s": 1.5, "isochoric_heat_capacity_MJ_per_m3_K": 1.61, "heat_carriers": {"median_free_path_nm": 27, "median_speed_km_per_s": 2.3, "median_lifetime_ps": 12, "percent_of_heat_capacity_that_carries_half_the_heat": 0.95}, "frequency_below_which_heat_is_carried_cm-1": {"50%": 47, "90%": 173}, "percent_of_heat_by_frequency_cm-1": {"0 to 50": 56, "50 to 100": 32, "100 to 150": 1, "150 to 200": 4, "200 to 250": 2, "250 to 300": 0, "300 to 350": 0, "350 to 400": 1, "over 400": 4}, "percent_of_heat_by_branch": {"1": 25, "2": 23, "3": 23, "4": 4, "5": 1, "6": 3, "7 to 84": 21}, "modes_that_carry_the_most_heat": [{"branch": 3, "at": "q = (0, 0, 1/9)", "equivalent_wavevectors": 2, "frequency_cm-1": 33, "speed_km_per_s": 4.4, "lifetime_ps": 29, "percent_of_heat": 4.7}, {"branch": 3, "at": "q = (0, 1/5, 1/9)", "equivalent_wavevectors": 4, "frequency_cm-1": 51, "speed_km_per_s": 3.5, "lifetime_ps": 20, "percent_of_heat": 4.6}, {"branch": 3, "at": "q = (0, 1/5, 0)", "equivalent_wavevectors": 2, "frequency_cm-1": 41, "speed_km_per_s": 4.0, "lifetime_ps": 18, "percent_of_heat": 3.5}, {"branch": 1, "at": "q = (0, 0, 1/9)", "equivalent_wavevectors": 2, "frequency_cm-1": 19, "speed_km_per_s": 2.6, "lifetime_ps": 58, "percent_of_heat": 3.3}, {"branch": 2, "at": "q = (1/5, 0, 1/9)", "equivalent_wavevectors": 4, "frequency_cm-1": 27, "speed_km_per_s": 2.4, "lifetime_ps": 36, "percent_of_heat": 3.2}, {"branch": 2, "at": "q = (0, 1/5, 0)", "equivalent_wavevectors": 2, "frequency_cm-1": 25, "speed_km_per_s": 2.5, "lifetime_ps": 42, "percent_of_heat": 3.1}, {"branch": 3, "at": "q = (1/5, 1/5, 0)", "equivalent_wavevectors": 4, "frequency_cm-1": 51, "speed_km_per_s": 3.3, "lifetime_ps": 15, "percent_of_heat": 3.0}, {"branch": 1, "at": "q = (1/5, 0, 0)", "equivalent_wavevectors": 2, "frequency_cm-1": 21, "speed_km_per_s": 2.7, "lifetime_ps": 41, "percent_of_heat": 2.5}], "heat_capacity_weighted_anharmonic_linewidth_percent_of_frequency": 3.9, "cubic_forces_at_classical_thermal_displacements_percent_of_harmonic": 20, "four_phonon_percent_of_heat_carrying_phonons_scattering": 12, "tunnelling_percent_of_conductivity": 12}, "ground_state": {"method": "r²SCAN", "program": "dft", "energy_above_hull_meV_per_atom": 0, "magnetic_order": "none"}, "notes_on_the_results": {"notes": ["The conductivity would be 13% higher without four-phonon scattering, and unchanged in the relaxation-time approximation.", "Our own correction for the longest sound waves, which phono3py's mesh samples poorly, gives 16% of the conductivity.", "The grains' walls are taken to scatter every phonon. The conductivity in grains includes 0.29 W/(m K) of tunnelling, which was calculated again with the walls' scattering added to the modes' widths. The values by axis within one grain include tunnelling.", "Tunnelling isn't calculated again for the mean values without four-phonon scattering and with one isotope of each element, but is held at 0.29 W/(m K).", "By the fitted force constants, the lowest optical mode at Γ is 56 cm⁻¹, with 99% of its kinetic energy on Ba; and the lowest mode of the waves that double the cell, at q = (1/2, 0, 0), is 45 cm⁻¹, moving the atoms mostly along b, with 90% of its kinetic energy on Ba. A mode can be low because its atoms are heavy, so these shares needn't show which atom is held most loosely.", "A separate calculation of its harmonic spectrum, by frozen waves, found no imaginary mode at its own wavevectors."]}, "run_times": {"this_property": ["Drawing of randomly displaced supercells: 4 s on 4 vCPUs (AMD EPYC).", "r²SCAN single point, 74 runs: from 5 s (84 atoms, 8 k-points) to 23 s (140 atoms, 12 k-points) on 16 vCPUs (AMD EPYC), summing to 15 min.", "r²SCAN DFPT permittivity and Born charges with their ground state (28 atoms, 36 k-points, further k-points of its own for the field's response): 21 s on 16 vCPUs (AMD EPYC).", "phono3py and FourPhonon, phonon Boltzmann transport with three-phonon scattering and randomly sampled four-phonon processes, after a fit of force constants to given forces (28 atoms, 225 three-phonon q-points): 8.3 min on 16 vCPUs (AMD EPYC).", "Together these used 6.2 vCPU-hours."]}}